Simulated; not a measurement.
{"material": "amorphous Nb₀.₇Ti₀.₃O₂.₃₅ on 4H-SiC", "family": "amorphous insulators on GaN and silicon carbide", "design": {"channel": "4H-SiC", "host": "Nb", "guest": "Ti", "share": 0.3, "nitrogen": 0}, "what": "one cell of amorphous Nb₀.₇Ti₀.₃O₂.₃₅", "formula": "Nb22Ti9O73", "method": "Quenched from the melt with the learned potential PET-MAD, which also gave the vibrations, and relaxed with its cell in r²SCAN (our DFT code). The gap with vibrations is from one snapshot, so its difference from the gap at rest is noisy. A gap is at Γ. It passes over one filled level for every 20 anions, and up to as many empty ones that are spread over fewer than ten atoms. The optical permittivity is from r²SCAN in VASP.", "check_against_measurements": {"summary": "Barriers for holes were compared with 18 photoemission values from three groups, mostly of simple oxides on GaN. A change of insulator within one group's values was 0.63 eV off, against 1.03 eV for predicting no change, but among the metal oxides alone it was hardly better than predicting no change. Barriers for electrons failed the same check (1.6 eV off, no better than no change), and oxynitrides, the interface's own dipole and the other properties are unchecked.", "properties": {"barrier for holes": {"bar": "missed, with an error in a change of 0.63 eV, where 0.5 was allowed and predicting no change gives 1.03", "least_change_taken_as_resolved": "0.65 eV"}}, "failed": {"barrier for electrons": "an error in a change of 1.63 eV, against a bar of 0.50 and 1.60 for predicting no change"}}, "known_limit": "Against 12 measured cases on GaN and SiC, ten of this method's conduction edges were within about 0.8 eV, as often high as low. MgO's was about 3 eV too low, and that of an oxide of Al and Ti 1.5 eV too high. So a change in the barrier for electrons between insulators was no better than predicting none.", "caveats": ["By our own rule, a cell is partly crystallised if its cations' strongest Bragg peak is over half a perfect crystal's. Glassy ones have 0.15 to 0.4 of it, and some lie between.", "The hybrid's gaps of these glasses can miss those of real films by about 2 eV either way. Silica's is 9.9 eV against a measured 8.9 (Afanas'ev and Stesmans, 2000), and MgO's barriers on GaN are 2.3 eV for holes and 0.1 for electrons, against a measured 1.2 and 2.8 (Supardan and colleagues, 2019)."], "quench_ps": 14.1, "partly_crystallised": false, "density_g_cm3": 2.712, "optical_permittivity_zz": 3.201, "gap_ev": {"r2scan": 3.545, "hse06": 4.61, "dielectric_dependent_pbe0": 5.955, "dielectric_dependent_pbe0_with_vibrations": 5.797}, "cations": {"Nb": {"anions_around": 5.091, "median_bond_angstrom": 1.934}, "Ti": {"anions_around": 4.778, "median_bond_angstrom": 1.872}}, "largest_force_left_ev_angstrom": 0.036, "structure_from_learned_potential": {"lattice_angstrom": [[13.017, 0.0, 0.0], [0.0, 13.017, 0.0], [0.0, 0.0, 13.017]], "sites_fractional": [["O", 0.5574, 0.5723, 0.812], ["Nb", 0.0754, 0.8303, 0.6244], ["Nb", 0.4929, 0.587, 0.4704], ["O", 0.5602, 0.6852, 0.1058], ["Nb", 0.4362, 0.6422, 0.8762], ["O", 0.7024, 0.06, 0.6549], ["O", 0.7484, 0.8809, 0.6055], ["Nb", 0.5883, 0.1942, 0.9245], ["O", 0.8958, 0.6732, 0.8072], ["O", 0.7837, 0.4928, 0.3412], ["Nb", 0.7789, 0.0305, 0.3975], ["O", 0.3805, 0.0523, 0.1491], ["O", 0.2147, 0.7639, 0.628], ["O", 0.8707, 0.0396, 0.5129], ["O", 0.9764, 0.487, 0.7219], ["Nb", 0.2799, 0.6387, 0.6305], ["O", 0.1273, 0.9397, 0.7188], ["O", 0.7525, 0.522, 0.142], ["Nb", 0.8239, 0.9892, 0.6463], ["O", 0.1115, 0.5707, 0.8671], ["O", 0.3843, 0.3464, 0.6972], ["Nb", 0.9856, 0.9288, 0.8342], ["O", 0.2856, 0.0703, 0.9115], ["O", 0.4755, 0.1288, 0.9917], ["O", 0.5636, 0.9099, 0.7174], ["O", 0.3514, 0.7465, 0.1549], ["O", 0.8828, 0.9016, 0.9333], ["O", 0.7077, 0.7037, 0.2532], ["O", 0.1841, 0.3353, 0.558], ["O", 0.5918, 0.8608, 0.4804], ["Ti", 0.7834, 0.0211, 0.925], ["Ti", 0.1146, 0.4844, 0.7595], ["Ti", 0.613, 0.9587, 0.5826], ["O", 0.4908, 0.0329, 0.5911], ["O", 0.5769, 0.4324, 0.2128], ["O", 0.7439, 0.7073, 0.4476], ["O", 0.8054, 0.085, 0.0552], ["Ti", 0.4452, 0.1614, 0.5049], ["O", 0.7171, 0.7936, 0.8314], ["Nb", 0.2478, 0.281, 0.6584], ["O", 0.8047, 0.1147, 0.2845], ["O", 0.473, 0.4721, 0.3936], ["O", 0.0017, 0.6976, 0.6268], ["O", 0.4688, 0.8921, 0.0584], ["O", 0.7518, 0.5981, 0.6845], ["Ti", 0.0538, 0.6834, 0.9343], ["Nb", 0.9067, 0.6045, 0.6816], ["O", 0.9367, 0.6744, 0.9971], ["O", 0.7693, 0.7721, 0.0628], ["Nb", 0.7344, 0.1589, 0.1536], ["Nb", 0.5144, 0.2937, 0.7123], ["O", 0.5001, 0.1509, 0.7817], ["Ti", 0.4844, 0.7944, 0.1513], ["O", 0.1828, 0.3683, 0.7705], ["O", 0.3529, 0.6188, 0.7493], ["Nb", 0.7646, 0.5697, 0.4594], ["O", 0.8781, 0.5486, 0.5391], ["O", 0.1412, 0.7176, 0.0419], ["Ti", 0.5191, 0.3484, 0.3304], ["O", 0.7583, 0.8983, 0.3471], ["O", 0.3215, 0.7421, 0.9143], ["O", 0.0563, 0.8029, 0.8578], ["O", 0.4442, 0.0813, 0.3748], ["O", 0.3326, 0.1801, 0.5807], ["Ti", 0.5956, 0.8632, 0.8527], ["Nb", 0.2695, 0.7792, 0.0389], ["O", 0.5388, 0.6819, 0.3825], ["O", 0.8625, 0.0285, 0.7931], ["Nb", 0.617, 0.5506, 0.6869], ["O", 0.4645, 0.9619, 0.8746], ["O", 0.4657, 0.25, 0.2306], ["Nb", 0.713, 0.4136, 0.2348], ["Nb", 0.7005, 0.6574, 0.1186], ["O", 0.5202, 0.6301, 0.6151], ["Nb", 0.2003, 0.0456, 0.7942], ["Nb", 0.3901, 0.0098, 0.999], ["Nb", 0.8058, 0.7219, 0.9254], ["O", 0.6515, 0.3248, 0.3505], ["O", 0.3233, 1.0, 0.7249], ["O", 0.9453, 0.8893, 0.6905], ["O", 0.0742, 0.0296, 0.883], ["Nb", 0.6475, 0.7979, 0.3622], ["O", 0.4493, 0.2756, 0.4297], ["O", 0.7263, 0.6154, 0.9592], ["Ti", 0.4585, 0.0196, 0.7371], ["O", 0.6152, 0.0867, 0.2049], ["O", 0.6472, 0.2267, 0.0532], ["O", 0.5443, 0.2254, 0.595], ["O", 0.7081, 0.1369, 0.8744], ["Nb", 0.4737, 0.111, 0.2397], ["O", 0.526, 0.7566, 0.9022], ["O", 0.066, 0.8785, 0.5034], ["O", 0.4133, 0.5609, 0.9765], ["O", 0.2632, 0.9185, 0.0329], ["O", 0.6585, 0.0541, 0.4579], ["O", 0.1744, 0.1653, 0.727], ["O", 0.552, 0.8489, 0.2624], ["O", 0.6034, 0.408, 0.68], ["O", 0.6382, 0.5247, 0.5125], ["O", 0.7822, 0.2951, 0.1816], ["O", 0.1755, 0.5466, 0.6459], ["O", 0.6682, 0.9528, 0.9395], ["O", 0.5652, 0.3166, 0.8583], ["O", 0.3501, 0.616, 0.5061]]}, "structure_after_r2scan": {"lattice_angstrom": [[12.941, 0.237, 0.025], [0.237, 13.35, -0.076], [0.025, -0.076, 12.914]], "sites_fractional": [["O", 0.579, 0.6238, 0.7552], ["Nb", 0.0893, 0.8189, 0.6457], ["Nb", 0.467, 0.5955, 0.4402], ["O", 0.5502, 0.6916, 0.1096], ["Nb", 0.4677, 0.6467, 0.8711], ["O", 0.7113, 0.0548, 0.6601], ["O", 0.7539, 0.878, 0.6027], ["Nb", 0.5848, 0.1932, 0.9381], ["O", 0.8454, 0.6352, 0.7747], ["O", 0.7643, 0.4978, 0.3474], ["Nb", 0.7821, 0.0262, 0.3998], ["O", 0.377, 0.0485, 0.1542], ["O", 0.2241, 0.7461, 0.6482], ["O", 0.876, 0.0274, 0.5141], ["O", 0.9937, 0.481, 0.6941], ["Nb", 0.3075, 0.6315, 0.6293], ["O", 0.139, 0.933, 0.732], ["O", 0.7361, 0.526, 0.1485], ["Nb", 0.8326, 0.9766, 0.6471], ["O", 0.1214, 0.5782, 0.8496], ["O", 0.3744, 0.3377, 0.712], ["Nb", 0.9873, 0.9341, 0.8475], ["O", 0.2875, 0.0724, 0.9183], ["O", 0.48, 0.1201, 0.0049], ["O", 0.572, 0.918, 0.7223], ["O", 0.3397, 0.7629, 0.1789], ["O", 0.9027, 0.9252, 0.9617], ["O", 0.7038, 0.7185, 0.2472], ["O", 0.1664, 0.3287, 0.5703], ["O", 0.5882, 0.8714, 0.484], ["Ti", 0.7867, 0.0206, 0.9384], ["Ti", 0.128, 0.4855, 0.7457], ["Ti", 0.6184, 0.9683, 0.5877], ["O", 0.4955, 0.0427, 0.5987], ["O", 0.5663, 0.4166, 0.1966], ["O", 0.7281, 0.7122, 0.4462], ["O", 0.8084, 0.0939, 0.0645], ["Ti", 0.4495, 0.1728, 0.5088], ["O", 0.7352, 0.8046, 0.8351], ["Nb", 0.2386, 0.2751, 0.6661], ["O", 0.8068, 0.1143, 0.292], ["O", 0.4429, 0.486, 0.3591], ["O", 0.0113, 0.6911, 0.6514], ["O", 0.4596, 0.8842, 0.0635], ["O", 0.7523, 0.5486, 0.6182], ["Ti", 0.0638, 0.6826, 0.9268], ["Nb", 0.9148, 0.5926, 0.6557], ["O", 0.936, 0.6565, 0.9596], ["O", 0.7768, 0.7525, 0.0504], ["Nb", 0.7355, 0.1639, 0.1652], ["Nb", 0.5068, 0.2901, 0.7255], ["O", 0.4946, 0.1518, 0.7899], ["Ti", 0.4767, 0.7982, 0.1656], ["O", 0.1805, 0.3675, 0.7793], ["O", 0.3688, 0.6354, 0.76], ["Nb", 0.762, 0.5807, 0.4623], ["O", 0.9007, 0.5858, 0.5053], ["O", 0.1427, 0.7191, 0.0403], ["Ti", 0.502, 0.3562, 0.3248], ["O", 0.7527, 0.8999, 0.3482], ["O", 0.35, 0.7109, 0.9547], ["O", 0.0506, 0.7985, 0.8537], ["O", 0.4475, 0.0931, 0.3794], ["O", 0.3324, 0.1858, 0.5812], ["Ti", 0.6075, 0.8713, 0.8592], ["Nb", 0.2716, 0.7786, 0.0506], ["O", 0.5266, 0.6976, 0.3692], ["O", 0.8602, 0.0185, 0.8028], ["Nb", 0.6029, 0.5365, 0.6493], ["O", 0.472, 0.9643, 0.8818], ["O", 0.4552, 0.2482, 0.2333], ["Nb", 0.6998, 0.4163, 0.2365], ["Nb", 0.6942, 0.6611, 0.1179], ["O", 0.4584, 0.5664, 0.5956], ["Nb", 0.2031, 0.0441, 0.8005], ["Nb", 0.3902, 0.0063, 0.0058], ["Nb", 0.7952, 0.6937, 0.9086], ["O", 0.6343, 0.349, 0.36], ["O", 0.3283, 0.0011, 0.7286], ["O", 0.9525, 0.8896, 0.6999], ["O", 0.0759, 0.034, 0.8879], ["Nb", 0.6373, 0.8077, 0.3634], ["O", 0.4471, 0.2863, 0.4337], ["O", 0.704, 0.6069, 0.9534], ["Ti", 0.4627, 0.0235, 0.7433], ["O", 0.616, 0.0946, 0.2131], ["O", 0.6441, 0.2295, 0.0642], ["O", 0.546, 0.2297, 0.6029], ["O", 0.7026, 0.1317, 0.8855], ["Nb", 0.4714, 0.1132, 0.2414], ["O", 0.5461, 0.7656, 0.9046], ["O", 0.0801, 0.8584, 0.5217], ["O", 0.4846, 0.537, 0.9354], ["O", 0.2641, 0.9104, 0.0133], ["O", 0.6628, 0.0572, 0.4644], ["O", 0.172, 0.1603, 0.7304], ["O", 0.544, 0.8687, 0.2656], ["O", 0.5887, 0.409, 0.6928], ["O", 0.6108, 0.5517, 0.4919], ["O", 0.7765, 0.298, 0.1957], ["O", 0.2147, 0.5315, 0.6421], ["O", 0.6757, 0.951, 0.9568], ["O", 0.5608, 0.3118, 0.8673], ["O", 0.3362, 0.6522, 0.4821]]}, "run_times": ["r²SCAN and HSE06 on the channel's crystal in our DFT code (8 atoms): 8 s on 16 vCPUs (Intel Xeon).", "melt, quench and vibrations of the glass with PET-MAD, 6 runs (104 atoms): 1,770 to 3,631 s each on 4 vCPUs (AMD EPYC).", "r²SCAN relaxation of the glass in our DFT code, 6 runs (104 atoms): 393 to 1,127 s each on 16 vCPUs (AMD EPYC, Intel Xeon).", "levels of the glass in our DFT code, once with HSE06 and twice with dielectric-dependent PBE0, 6 runs (104 atoms): 400 to 1,163 s each on 16 vCPUs (AMD EPYC, Intel Xeon).", "melt and quench of the insulator on the channel with PET-MAD, 10 runs (274 atoms): 1,018 to 2,851 s each on 16 vCPUs (AMD EPYC, Intel Xeon).", "r²SCAN relaxation of the stack in our DFT code, 10 runs (370 atoms): 325 to 964 s each on 16 vCPUs (Intel Xeon)."]}